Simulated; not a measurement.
{"formula": "BaMg4Ge3", "space_group": "P4/mmm", "property": "electric field gradients and quadrupole couplings", "method": {"name": "r²SCAN", "program": "dft", "known_error": "In our tests on 74 crystals, 83 quadrupole couplings of various elements lay typically 10% from the measured ones, and within 25% four times in five, though small ones can be far off."}, "notes": ["The gradients are for atoms at rest. Vzz is the tensor's principal value of largest size. A coupling is the size of eQVzz/h, for the isotope's tabulated quadrupole moment Q (Stone, IAEA, INDC(NDS)-0833, 2021). A site's number counts its element's sites in the structure's order."], "caution": "Some of these results are doubtful; see the notes after them.", "values": {"sites": {"Ba": {"Vzz_1e21_V_per_m2": 7.18, "asymmetry": 0.0, "isotope": "137Ba", "quadrupole_coupling_size_MHz": 41.0, "highest_NQR_line_MHz": 20.5}, "Mg": {"Vzz_1e21_V_per_m2": 0.24, "asymmetry": 0.68, "Vzz_axis": "at right angles to c", "isotope": "25Mg", "quadrupole_coupling_size_MHz": 1.17, "highest_NQR_line_MHz": 0.325}, "Ge1": {"Vzz_1e21_V_per_m2": 1.25, "asymmetry": 0.0, "isotope": "73Ge", "quadrupole_coupling_size_MHz": 5.91, "highest_NQR_line_MHz": 0.984}, "Ge2": {"Vzz_1e21_V_per_m2": 12.1, "asymmetry": 0.0, "isotope": "73Ge", "quadrupole_coupling_size_MHz": 57.4, "highest_NQR_line_MHz": 9.56}}}, "structure": {"cell": {"a": 4.631, "c": 8.736}, "sites": [["Ba", "1a", 0, 0, 0], ["Mg", "4i", 0, 0.5, 0.3192], ["Ge", "1b", 0, 0, 0.5], ["Ge", "2h", 0.5, 0.5, 0.1483]], "relaxed_in": "r²SCAN", "starting_structure": "a measured one from the Crystallography Open Database"}, "ground_state": {"method": "r²SCAN", "program": "dft", "energy_above_hull_meV_per_atom": 0, "magnetic_order": "none"}, "notes_on_the_results": {"notes": ["At Ba, Ge1 and Ge2, a coarser mesh of k-points may change the gradient by up to a quarter, or by 0.04 × 10²¹ V/m² where it is small."]}, "run_times": {"this_property": ["r²SCAN single point with electric field gradients (8 atoms, 2,250 k-points): 10 s on 16 vCPUs (AMD EPYC).", "r²SCAN single point with electric field gradients (8 atoms, 980 k-points): 8 s on 4 vCPUs (AMD EPYC).", "Together these used 3.2 vCPU-minutes."]}}